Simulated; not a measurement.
{"formula": "C15H15ClCuN3", "space_group": "Cmc2_1", "property": "spin–orbit splittings at the band edges", "method": {"name": "r²SCAN with spin–orbit coupling", "program": "dft", "known_error": "In our tests on 11 semiconductors with no atom heavier than tellurium, r²SCAN's split-off energies were typically 5% under the measured ones (in Carrier and Wei, arXiv:cond-mat/0403409), while its gaps are usually too narrow, and its spin splittings have had only one test against measurement (Sakano et al., arXiv:1205.3005)."}, "notes": ["The bands, and so the gap, were made self-consistent with spin–orbit coupling, with no atom moved.", "Coordinates of k are in the reciprocal axes of the conventional cell.", "The remaining notes are on the crystal's structure and ground state.", "r²SCAN binds monovalent Cu in halides too weakly against divalent Cu and the metal, by 0.3 to 0.5 eV for each Cu atom in our tests against measurement. So it makes the real CuCl, CuBr and CuI unstable, and halides with less Cu too stable.", "r²SCAN+rVV10 puts Cu's and Ag's filled d levels too high, so such a compound's gap is typically 0.6 to 1.1 eV too narrow, and can close."], "structure": {"cell": {"a": 13.936, "b": 9.708, "c": 11.438}, "sites": [["N", "4a", 0, 0.2167, 0], ["N", "8b", 0.1207, 0.0283, 0.3598], ["H", "4a", 0, 0.0692, 0.1312], ["H", "4a", 0, 0.2376, 0.2932], ["H", "4a", 0, 0.377, 0.8833], ["H", "4a", 0, 0.4384, 0.5374], ["H", "4a", 0, 0.4915, 0.2451], ["H", "8b", 0.0937, 0.1292, 0.5164], ["H", "8b", 0.1597, 0.0594, 0.7031], ["H", "8b", 0.1466, 0.2548, 0.839], ["H", "8b", 0.1883, 0.4241, 0.684], ["H", "8b", 0.2418, 0.2701, 0.5107], ["Cu", "4a", 0, 0.0777, 0.8726], ["C", "4a", 0, 0.1791, 0.1133], ["C", "4a", 0, 0.2741, 0.2039], ["C", "4a", 0, 0.3523, 0.9757], ["C", "4a", 0, 0.4136, 0.1775], ["C", "4a", 0, 0.4534, 0.0608], ["C", "8b", 0.144, 0.1192, 0.4442], ["C", "8b", 0.1811, 0.0151, 0.2688], ["C", "8b", 0.2116, 0.3154, 0.8458], ["C", "8b", 0.2266, 0.1985, 0.4403], ["C", "8b", 0.235, 0.4093, 0.7587], ["Cl", "4a", 0, 0.2139, 0.6948]], "relaxed_in": "r²SCAN+rVV10", "starting_structure": "a measured one from the Crystallography Open Database"}, "values": {"r²SCAN_gap_without_the_coupling_eV": 2.08, "r²SCAN_gap_with_the_coupling_eV": 2.03, "valence_top_at": "near k = (0, 0.33, 0)", "conduction_bottom_at": "zone-boundary point k = (1, 0, 0)", "valence_spin_splitting_meV": 10, "conduction_spin_splitting_meV": 0, "conduction_spin_splitting_coefficient_α_eV_Å": "under 0.05"}, "ground_state": {"method": "r²SCAN+rVV10", "program": "dft", "energy_above_hull_meV_per_atom": 208, "magnetic_order": "none"}, "notes_on_the_results": {"notes": ["Without the coupling, neither edge is a threefold level that lies clear of the other bands, so no split-off energy is given.", "Spins at the valence edge: the band's two branches lie 10 meV apart, with their spins along [1 0 0]. The edge is a valley away from the k-points at which time reversal makes them meet, so it has no linear coefficient.", "Spins at the conduction edge: the band's two branches lie within 1 meV of each other. Near the zone-boundary point k = (1, 0, 0) they have no splitting that is linear in k, or one with a coefficient under 0.05 eV Å.", "The remaining notes are on the crystal's structure and ground state.", "Its volume ends 6% smaller than in the measured structure from which it began. The calculation leaves out thermal and zero-point expansion."]}, "run_times": {"this_property": ["r²SCAN single point, 2 runs (70 atoms): 17 s (16 k-points) and 26 s (48 k-points) on 16 vCPUs (Intel Xeon).", "r²SCAN single point with band energies, 2 runs (70 atoms, 16 k-points): 43 s (bands at 17 k-points) and 1.9 min (bands at 40 k-points) on 16 vCPUs (Intel Xeon).", "r²SCAN+SOC single point with band energies (70 atoms, 16 k-points, with a search for the band edges over many further k-points): 5.4 min on 16 vCPUs (Intel Xeon).", "Together these used 2.3 vCPU-hours."]}}